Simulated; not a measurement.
{"formula": "La2MgSn", "space_group": "P4/mmm", "property": "optical response and colour of a metal", "method": {"name": "r²SCAN", "program": "dft", "known_error": "In our tests on 21 metals, its reflectance near 633 nm missed the measured one by 4 percentage points in the median, but by 19 to 28 in copper, TiN and AuAl₂, and in an earlier test by 38 in VN."}, "notes": ["The spectrum is that of independent particles, without local fields or spin–orbit coupling. The free electrons' damping isn't calculated, but taken as 0.1 eV. The transitions between bands are smeared by 0.1 eV, and their lifetimes, which would smooth peaks and dips, are left out.", "A reflectance is a flat surface's at normal incidence, and the colour is that of its mirror reflection in daylight. They and ε are means over polarisations. The film is free-standing and has that mean ε, and the sunlight is AM1.5G. The sphere is far smaller than the wavelength, and a value for a range is a mean over photon energy.", "r²SCAN misplaces the f levels of La, so the transitions from or to them are unreliable.", "The lowest plasmon is taken as the first energy at which ε₁ rises through zero with an ε₂ under 2, or under 5 if that zero is sharp. The strongest peak of energy loss can lie far higher. Over 8 eV ε₁ often grazes zero, so the plasmon can be many eV wide, and another zero could have counted. Its energy hasn't been tested against measurement."], "caution": "The crystal's structure or ground state is in some doubt; see the notes after the results.", "values": {"unscreened_plasma_energy_of_free_electrons_eV": 3.06, "least_unscreened_plasma_energy_over_polarisations_eV": 2.84, "polarisation_of_plasmon_and_onset": "across c", "lowest_plasmon_eV": 11.71, "interband_onset_eV": null, "reflectance_percent": {"450 nm": 52, "550 nm": 52, "633 nm": 55, "650 nm": 55}, "permittivity_at_633_nm": {"ε1": -1.7, "ε2": 19}, "interband_ε2": {"0.5 eV": 48, "0.75 eV": 42, "1 eV": 31, "1.25 eV": 26, "1.5 eV": 25, "2 eV": 19, "3 eV": 11, "5 eV": 7.3}, "plasmonic_quality_−ε1/ε2_at_633_nm": 0.09, "colour_CIELAB": {"L*": 78, "a*": 1, "b*": 1, "C*": 1}, "sunlight_absorbed_by_an_opaque_piece_percent": 43, "daylight_through_a_10_nm_film_percent": 26, "width_of_hyperbolic_range_eV": 0.0, "absorption_of_a_small_sphere_in_water_um2_per_um3": {"400 to 700 nm": 18, "700 to 1350 nm": 5.7}, "mean_interband_ε2_from_800_to_2500_nm": 33}, "structure": {"cell": {"a": 5.206, "c": 4.497}, "sites": [["La", "2e", 0, 0.5, 0.5], ["Mg", "1a", 0, 0, 0], ["Sn", "1c", 0.5, 0.5, 0]], "relaxed_in": "r²SCAN", "starting_structure": "a calculated one from the Alexandria database"}, "ground_state": {"method": "r²SCAN", "program": "dft", "energy_above_hull_meV_per_atom": 71, "magnetic_order": "none"}, "notes_on_the_results": {"notes": ["The free electrons' plasma energy is 3.06 eV (3.2 across c and 2.8 along c). The plasmon is given for light polarised across c, where the crystal conducts best. That polarisation's ε₁ first rises through zero at 0.50 eV, but with an ε₂ of 51 that is too damped to count as a plasmon. The lowest zero that is sharp, or has little loss, is the plasmon at 11.71 eV.", "For light polarised across c, the ε₂ of the transitions between bands is already over 1 at 0.3 eV, the lowest energy that is looked at, so no onset is given. A clear window, in which it stays under 1 just above the plasmon, is looked for only where the plasmon lies under 5 eV.", "The absorption of a small sphere of it in water has no strong, clear peak between 0.5 and 5 eV, but rises to 70 μm² per μm³ by 5 eV. The sphere's plasmon needs ε₁ near −3.5 and a small ε₂.", "From 0.91 eV to 1.84 eV, ε₁ is negative for one polarisation and positive for another, and that is the widest of several such stretches. But to count as hyperbolic it has to be larger in size than ε₂ in both, and no such range is 0.05 eV wide. Within that stretch it comes nearest at 1.08 eV, where ε is −5.6 + 32i across c and 3.7 + 21i along c.", "The remaining notes are on the crystal's structure and ground state.", "Learned potentials relaxed some other structures of this formula and put them higher, and DFT didn't calculate them, so one may still be lower."]}, "run_times": {"this_property": ["r²SCAN single point with independent-particle optics (4 atoms, 490 k-points, 245-point k-mesh for the optics, 82 bands, k·p interpolation between the k-points): 35 s on 4 vCPUs (AMD EPYC)."]}}